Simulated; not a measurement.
{"formula": "Nb2Rh4Zn3", "space_group": "C2/m", "property": "relaxed structure and formation energy", "method": {"name": "r²SCAN", "program": "dft", "known_error": "On alloys and other crystals with few anions or none in our tests, it missed measured formation enthalpies by 0.05 eV per atom and volumes by 1.5% on average. Its competing phases and elements may have used any of our builds. Put on one zero, their energies agreed within 0.13 meV per atom in nine of ten, but about one magnetic run in fifty ended in another state."}, "notes": ["A learned potential took the relaxation's first steps, and DFT finished it. No distortion of lower symmetry was looked for, except any that an order of spins or orbitals brings, so the crystal may be unstable against one.", "The hull is built from a list of measured and predicted phases of these elements, in the same method. Most of those were relaxed by a learned potential and then loosely by DFT, which in a few left the potential's cell as it was.", "In our tests the cohesive energies of 22 transition metals missed by 0.4 eV per atom on average, and a compound carries its elements' errors in proportion.", "The states at the Fermi level are averaged over about 0.1 eV.", "A label such as Rh1 counts that element's sites, in the structure's order.", "The formation energy is relative to bcc Nb, fcc Rh and hcp Zn.", "Our list of phases has no other structure of this formula, so none was compared."], "structure": {"cell": {"a": 8.266, "b": 3.946, "c": 8.19, "beta": 102.52}, "sites": [["Nb", "4i", 0.3277, 0, 0.7803], ["Rh", "4i", 0.0126, 0, 0.332], ["Rh", "4i", 0.3378, 0, 0.1094], ["Zn", "2a", 0, 0, 0], ["Zn", "4i", 0.3433, 0, 0.4435]], "relaxed_in": "r²SCAN", "before_relaxation": {"source": "a calculated one from the Alexandria database", "space_group": "C2/m", "cell": {"a": 8.391, "b": 3.974, "c": 8.272, "beta": 103.1}, "sites": [["Nb", "4i", 0.3279, 0, 0.7804], ["Rh", "4i", 0.0126, 0, 0.3326], ["Rh", "4i", 0.338, 0, 0.1098], ["Zn", "2a", 0, 0, 0], ["Zn", "4i", 0.3426, 0, 0.4435]]}}, "values": {"formation_energy_eV_per_atom": -0.499, "energy_above_hull_meV_per_atom": 55, "cohesive_energy_eV_per_atom": 4.84, "band_gap_eV": 0.0, "states_at_fermi_level_per_eV_per_atom": 0.38, "unenhanced_sommerfeld_coefficient_mJ_per_K2_per_mol_of_atoms": 0.91, "density_g_per_cm3": 10.11, "volume_Å3_per_atom": 14.49, "magnetic_order": "none", "dimensions_of_bonding": 3, "is_polar": false, "nearest_neighbours_Å": {"Zn–Zn": 2.56, "Nb–Rh": 2.65, "Rh–Zn": 2.65}, "neighbours": {"Nb": "7 Rh at 2.65 to 2.76 Å and 5 Zn (1 at 2.79, 2 at 2.84 and 2 at 2.85 Å) [cuboctahedron]", "Rh1": "3 Nb (2 at 2.65 and 1 at 2.76 Å), 6 Zn (3 at 2.69, 1 at 2.70 and 2 at 2.78 Å) and 3 Rh (1 at 2.81 and 2 at 2.86 Å) [cuboctahedron]", "Rh2": "4 Zn (2 at 2.65, 1 at 2.73 and 1 at 2.74 Å), 4 Nb (2 at 2.67, 1 at 2.68 and 1 at 2.72 Å) and 4 Rh (2 at 2.84 and 2 at 2.86 Å) [cuboctahedron]", "Zn1": "8 Rh (4 at 2.65, 2 at 2.70 and 2 at 2.74 Å) and 4 Nb at 2.84 Å [cuboctahedron]", "Zn2": "3 Zn (1 at 2.56 and 2 at 2.78 Å), 6 Rh (3 at 2.69, 1 at 2.73 and 2 at 2.78 Å) and 3 Nb (1 at 2.79 and 2 at 2.85 Å) [cuboctahedron]"}, "shortest_distances_of_other_pairs_Å": {"Nb–Nb": 3.95}, "lowest_mixture_of_other_formulas": [{"formula": "NbRh2Zn", "space_group": "I4/mmm", "share_of_atoms": 0.593, "formation_energy_eV_per_atom": -0.595, "structure_is_from": "OQMD"}, {"formula": "NbRh4Zn3", "space_group": "P4/mmm", "share_of_atoms": 0.296, "formation_energy_eV_per_atom": -0.595, "structure_is_from": "Alexandria"}, {"formula": "NbZn2", "space_group": "P6_3/mmc", "share_of_atoms": 0.111, "formation_energy_eV_per_atom": -0.232, "structure_is_from": "the Materials Project"}], "energy_above_that_mixture_meV_per_atom": 55}, "notes_on_the_results": {"notes": ["No lower state came from starting with parallel spins."]}, "run_times": {"relaxation_and_ground_state": ["The learned potential PET-MAD, first guess at the structure, which DFT may not use (9 atoms): 11 s on 4 vCPUs (AMD EPYC).", "r²SCAN single point, 2 runs (9 atoms): 11 s (288 k-points, light settings) and 13 s (72 k-points, spin-polarised) on 4 vCPUs (AMD EPYC).", "r²SCAN single point, 3 runs (9 atoms): from 6 s (288 k-points, spin-polarised, light settings) to 12 s (768 k-points) on 16 vCPUs (AMD EPYC), summing to 28 s.", "r²SCAN relaxation (9 atoms, 300 k-points, 7 steps): 24 s on 16 vCPUs (Intel Xeon).", "r²SCAN single point with band energies (9 atoms, 320 k-points, bands at 432 k-points): 13 s on 16 vCPUs (AMD EPYC).", "Together these used 20 vCPU-minutes."]}}